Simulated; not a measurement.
{"formula": "Sr2Au3Zn2", "space_group": "Cmcm", "property": "electric field gradients and quadrupole couplings", "method": {"name": "r²SCAN", "program": "dft", "known_error": "These runs use's own PAW data, which differ from the ground state's."}, "notes": ["The gradients are for atoms at rest. Vzz is the tensor's principal value of largest size. A coupling is the size of eQVzz/h, for the isotope's tabulated quadrupole moment Q (Stone, IAEA, INDC(NDS)-0833, 2021). A site's number counts its element's sites in the structure's order.", "Spin–orbit coupling is left out, which can move the gradients at and beside Au. In our tests it moved some heavy elements' by next to nothing, and Bi's in Bi₂Se₃ by over half."], "caution": "Some of these results are doubtful; see the notes after them.", "values": {"sites": {"Sr1": {"Vzz_1e21_V_per_m2": 1.64, "asymmetry": 0.27, "isotope": "87Sr", "quadrupole_coupling_size_MHz": 12.1, "highest_NQR_line_MHz": 2.01}, "Sr2": {"Vzz_1e21_V_per_m2": -4.58, "asymmetry": 0.76, "isotope": "87Sr", "quadrupole_coupling_size_MHz": 33.8, "highest_NQR_line_MHz": 5.35}, "Au1": {"Vzz_1e21_V_per_m2": 22.4, "asymmetry": 0.06, "Vzz_axis": "along b", "isotope": "197Au", "quadrupole_coupling_size_MHz": 296, "highest_NQR_line_MHz": 148}, "Au2": {"Vzz_1e21_V_per_m2": 27.6, "asymmetry": 0.98, "isotope": "197Au", "quadrupole_coupling_size_MHz": 365, "highest_NQR_line_MHz": 210}, "Zn": {"Vzz_1e21_V_per_m2": -2.34, "asymmetry": 0.64, "isotope": "67Zn", "quadrupole_coupling_size_MHz": 6.91, "highest_NQR_line_MHz": 1.94}}}, "structure": {"cell": {"a": 4.346, "b": 19.672, "c": 7.586}, "sites": [["Sr", "4c", 0, 0.0578, 0.25], ["Sr", "4c", 0, 0.8422, 0.25], ["Au", "4c", 0, 0.2238, 0.25], ["Au", "8f", 0, 0.4337, 0.0589], ["Zn", "8f", 0, 0.3071, 0.5614]], "relaxed_in": "r²SCAN", "starting_structure": "a calculated one from the Alexandria database"}, "ground_state": {"method": "r²SCAN", "program": "dft", "energy_above_hull_meV_per_atom": 2, "magnetic_order": "none"}, "notes_on_the_results": {"notes": ["By Löwdin's projections in the DFT code, Au1's d orbitals hold 9.74 electrons, and dxy + dx²−y² − (dxz + dyz)/2 − dz² is −0.01, with z along the axis of Vzz; Au2's d orbitals hold 9.73 electrons, and dxy + dx²−y² − (dxz + dyz)/2 − dz² is 0.00, with z along the axis of Vzz. These counts move charge from anions to cations, so they compare only between sites with like neighbours, and to about 0.03 electron. A positive imbalance makes Vzz more positive, but uneven p orbitals, which aren't counted, often outweigh it.", "The gradient at Au1 and Au2 is less sure than the known error says. Those of linear gold(I) were 11 to 38% too small, and those of square-planar gold(III) up to 1.9 mm/s off, most of all where the measured one is near zero.", "At Sr1, Sr2 and Zn, a coarser mesh of k-points may change the gradient by up to a quarter, or by 0.04 × 10²¹ V/m² where it is small.", "Where the asymmetry is near 1, Vzz's sign and axis say little."]}, "run_times": {"this_property": ["r²SCAN single point with electric field gradients (14 atoms, 756 k-points): 98 s on 4 vCPUs (Intel Xeon).", "r²SCAN single point with electric field gradients on a coarser k-mesh as a check (14 atoms, 320 k-points): 55 s on 4 vCPUs (Intel Xeon).", "r²SCAN single point (14 atoms, 320 k-points): 23 s on 16 vCPUs (AMD EPYC).", "Together these used 16 vCPU-minutes."]}}